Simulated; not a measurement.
{"formula": "Ac5Np2O12", "space_group": "P1", "property": "orbital make-up of the electronic states", "method": {"name": "r²SCAN+U (U = 1 eV on Np), with Löwdin's projections of the states", "program": "dft", "known_error": "We haven't tested it with a U on an f shell, and without a U another choice of orbitals often changes a share by 10 to 60% of itself, and typically moves a centre by 0.1 eV, or by 0.3 for an early metal's d and 0.7 for a metal's p."}, "notes": ["The DFT code projects the states on free atoms' orbitals, made orthogonal by Löwdin's method, and our own script averages over energy, so counts and shares are approximate.", "A shell's centre is the mean energy of the middle 80% of its filled states, over all its element's atoms, and its marks are the means around their 10% and 90% points. Its count includes its share of the bonds, so a formally empty shell has one too.", "What a shell has below the lowest energy that is counted, as in the 2s bands of N, O and F, is left out, so its count can be short.", "Energies are from the valence-band top, and states are counted down to −12 eV. A shell may have gaps between its marks, so its centre is a mean and needn't be a level. Weight in a distant band can pull a mark far out, and the centre too.", "The U lowers the filled states of the shell that it acts on and raises the empty ones, so these figures depend on its size.", "In reality the 5f states of Np are much changed by spin–orbit coupling and by correlation, which are left out, so their figures are only a rough guide.", "The shares of the highest filled and the lowest empty state are means over any states that are degenerate with them. Those within 0.3 eV can differ, since a flatter band nearby can outweigh that state.", "The rest of the states lies in shells that aren't named, such as most elements' outer s, or in no orbital, as between the atoms. Most metals' empty p shells aren't projected on, so their neighbours' counts and shares take in part of that weight.", "The d shells of Ac and Np are wide enough to take in part of the neighbours' states, so their weight in the filled states can be too high.", "The f shell of Ac is empty in the free atom, so its count is mixed in from other states, and its weight in the filled states depends much on the projection.", "The remaining notes are on the crystal's structure and ground state.", "The ground state's moments on neptunium are the spins alone, without the orbital moments that spin–orbit coupling brings. The real moments on neptunium, and their order, may be quite different, or they may vanish.", "With spin–orbit coupling a gap in r²SCAN+U is usually too narrow, so it needn't be nearer the real one than the gap without.", "r²SCAN+U can choose the wrong magnetic order, or give one to a crystal that really has none.", "With a U, an order of the f orbitals can distort a crystal far more than it really does."], "caution": "The crystal's structure or ground state is in some doubt; see the notes after the results.", "values": {"filled_shells": {"Ac 6d": {"electrons_per_atom": 1.0, "centre_eV": -2.99, "lower_mark_eV": -4.4, "upper_mark_eV": -1.8}, "Ac 5f": {"electrons_per_atom": 0.4, "centre_eV": -2.44, "lower_mark_eV": -4.0, "upper_mark_eV": -1.6}, "Np 6d": {"electrons_per_atom": 1.5, "centre_eV": -4.15, "lower_mark_eV": -4.9, "upper_mark_eV": -2.8}, "Np 5f": {"electrons_per_atom": 3.7, "centre_eV": -1.45, "lower_mark_eV": -3.7, "upper_mark_eV": -0.1}, "O 2p": {"electrons_per_atom": 4.7, "centre_eV": -2.86, "lower_mark_eV": -4.4, "upper_mark_eV": -1.7}}, "shares_within_0.3_eV_of_the_valence_band_top_percent": {"Np 5f": 81, "O 2p": 16, "Ac 6d": 1, "Ac 5f": 1, "the rest": 1}, "shares_within_0.3_eV_of_the_conduction_band_bottom_percent": {"Np 5f": 86, "O 2p": 9, "Ac 6d": 2, "Np 6d": 1, "Ac 5f": 1, "the rest": 1}, "shares_of_the_highest_filled_state_percent": {"Np 5f": 75, "O 2p": 21, "Ac 6d": 2, "the rest": 1}, "shares_of_the_lowest_empty_state_percent": {"Np 5f": 87, "O 2p": 8, "Np 6d": 2, "Ac 6d": 1, "Ac 5f": 1, "the rest": 1}, "other_spins_edge_below_the_valence_band_top_eV": 1.34, "other_spins_edge_above_the_conduction_band_bottom_eV": 0.6, "top_and_bottom_have_opposite_spins": false}, "structure": {"cell": {"a": 6.692, "b": 7.539, "c": 8.076, "alpha": 74.62, "beta": 89.98, "gamma": 63.76}, "sites": [["Ac", "1a", 0, 0, 0], ["Ac", "1a", 0.0054, 0, 0.5345], ["Ac", "1a", 0.3951, 0.2105, 0.7294], ["Ac", "1a", 0.3998, 0.2122, 0.1946], ["Ac", "1a", 0.6947, 0.6049, 0.8649], ["Np", "1a", 0.4546, 0.6056, 0.3649], ["Np", "1a", 0.9445, 0.6047, 0.3653], ["O", "1a", 0.1064, 0.2901, 0.9449], ["O", "1a", 0.1451, 0.2695, 0.4467], ["O", "1a", 0.2042, 0.6117, 0.5437], ["O", "1a", 0.208, 0.6026, 0.1851], ["O", "1a", 0.2761, 0.922, 0.2852], ["O", "1a", 0.2945, 0.9164, 0.7888], ["O", "1a", 0.5956, 0.2878, 0.444], ["O", "1a", 0.6054, 0.2944, 0.9409], ["O", "1a", 0.6925, 0.6062, 0.1806], ["O", "1a", 0.6989, 0.5952, 0.5521], ["O", "1a", 0.7901, 0.9206, 0.7849], ["O", "1a", 0.8066, 0.9401, 0.2829]], "relaxed_in": "r²SCAN+U (U = 1 eV on Np)", "starting_structure": "a calculated one from the Alexandria database"}, "ground_state": {"method": "r²SCAN+U", "program": "dft", "energy_above_hull_meV_per_atom": 72, "magnetic_order": "ferromagnetic", "kind_of_order_is_decided_in_this_method": false}, "notes_on_the_results": {"notes": ["The remaining notes are on the crystal's structure and ground state.", "The crystal's structure is within 0.1 Å of space group C2.", "The crystal's relaxation began in space group C2/m with 19 atoms in the primitive cell, and didn't keep that symmetry.", "The magnetic order is undecided, since an order that lay near or below parallel spins in rougher runs has no final run on this structure.", "The electrons with a U may settle in several states, and this is the lowest that a search found in this cell."]}, "run_times": {"this_property": ["r²SCAN+U single point with density of states (19 atoms, 80 k-points, 630-point k-mesh for the density of states, spin-polarised): 16 min on 16 vCPUs (Intel Xeon)."]}}